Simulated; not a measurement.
{"property": "formation energy and charge levels of a defect in a 2D semiconductor or insulator", "host": "monolayer HfS₂ (1T)", "formula": "HfS2", "defect": "the atoms of CH on a site of S", "symbol": "CH_S", "series": ["Groups on a site of S, in monolayer HfS₂, with what is put in changing", "Monolayers with CH on the site of an anion, with the host changing"], "method": "Plane-wave PAW DFT in our DFT code, on a free-standing monolayer that repeats only in its plane, with no symmetry and no vibrations. r²SCAN+rVV10 made 72 rough relaxations in a cell of 36 sites at one k-point, from different sites, remade bonds, random moves and net spins, and from the lowest neutral shapes among 120 relaxations in the learned potential PET-MAD and in another. r²SCAN+rVV10 relaxed the lowest few at each charge in the main cell of 108 sites at Γ, and HSE06, which has no dispersion here, relaxed the lowest few of those, and each charge's shape at the next. r²SCAN+rVV10 also tried HSE06's lowest. rev-vdW-DF2 relaxed only r²SCAN+rVV10's lowest, or failing that HSE06's. Each of these three functionals has its own lattice, which is held. Forces were brought under 0.025 eV/Å. The charges from −2 to +2 were tried. The screened hybrid is a single point on HSE06's structure. It is r²SCAN with a share of exact exchange that follows the sheet's calculated screening, from 10% at short range to 100% at long range. Spin–orbit coupling is only in the values that name it, which are single points with any moment along the normal. Each listed charge's lowest state in the main cell was tested by our DFT code's search for lower electronic states. A charged cell is corrected to a lone defect by our own form of the dielectric-slab correction (after Komsa and others, Phys. Rev. X 4, 031044), with r²SCAN+rVV10's static polarisabilities and the far atoms' potentials.", "lab_check_and_known_error": "This kind missed its lab check for levels, sites and ionisation energies, and passed it for the type of doping. The levels were measured by tunnelling in Mo and W dichalcogenides on substrates, while these sheets are free, and are themselves uncertain by 0.1 to 0.35 eV. With spin–orbit shifts added, HSE06's one-electron levels missed 21 measured depths by 0.30 eV on average (14% of the gap, against a mark of 10%), mostly by being shallower, and ordered 87% of clearly different pairs rightly. Its charge transition levels missed 12 by 0.29 eV (15%), the screened hybrid's by 0.27 (14%), and both ordered only 55% rightly. HSE06 had the measured type of doping in 24 of 26 cases, and the site, shape or spin in 10 of 14, some of them measured on thicker crystals, and two hosts' ionisation energies missed by 3% on average. Before doubtful measurements were set aside those were 25 of 29, 10 of 15 and, for three hosts, 6%. No formation energy was checked against a measurement. In r²SCAN+rVV10, and mostly in Mo and W dichalcogenides, a cell about twice as large moved formation energies and levels by 0.02 eV on average (under 1% of the mean energy or gap), though a shallow carrier's can move by 0.2. In that functional VASP repeated 49 formation energies to 0.02 eV on average (0.7% of their mean size), and 99 levels to under 0.01 eV (0.3% of the gap). In 59 cases from across this kind, a search with three times the starts found an HSE06 state that was over 0.1 eV lower (4% of a typical gap) at 10 of 195 charges, by up to 0.85 eV, though at none in a Mo or W dichalcogenide.", "definitions": "A defect counts as named while its guests stay near their sites and no other atom leaves its own by most of a bond. Other defects of the same atoms, such as swaps, weren't searched in full. Charge transition levels are thermodynamic, between the lowest shapes and spins found at each charge, and include the weakly screened energy of charging a sheet in vacuum. Of the band gaps, only the screened hybrid's and G₀W₀'s have that energy too, so a level just beyond another method's edge (a negative depth) can be inside a free sheet's gap. The screened hybrid's depths can be a few tenths of an eV too large, as its gap is mostly wider than G₀W₀'s and lacks spin–orbit coupling. A substrate or a dielectric would narrow the gap, and make donors and acceptors shallower. A carrier spreads over the cell if its mean weight on the outer half of the atoms is over 60% of that on all. A charge that is only such a carrier isn't counted, and a method that doesn't hold a charge has no value for its levels. A defect that is positive at mid-gap acts as a donor, and one that is negative as an acceptor, while a neutral one may still be a deep trap. There two charges are given where a level lies within 0.1 eV, and a neutral defect's spread carrier counts as given up. The screening length is 2π times the in-plane polarisability. One-electron levels are Kohn–Sham eigenvalues above that method's valence band, aligned by the far atoms with no charge correction. They're among the ten bands on either side of the last filled one, less those that spread over the cell. Without spin or spin–orbit coupling each holds two electrons. HSE06's solid reservoirs have r²SCAN+rVV10's cells, which are scaled to its own minimum unless they hold layers, chains or molecules. In a limit that is rich in one of the host's elements, the monolayer sets the other's, and no further compound is considered. A method in which the monolayer is unstable against its elements has no such limits. Heights count from the bent sheet, and nearest atoms are in Å from the defect's middle, with z along the normal. Moments are Hirshfeld's. A small v is a vacancy.", "notes": ["At the charge -2, r²SCAN+rVV10 didn't hold a further electron at the defect."], "host_values": {"lattice_constants_Å": {"HSE06": [3.649], "r²SCAN+rVV10": [3.633], "rev-vdW-DF2": [3.629]}, "bonds_in_HSE06_Å": {"Hf–S": [2.55]}, "band_gap_eV": {"HSE06": 2.18, "screened hybrid": 3.05, "r²SCAN+rVV10": 1.63, "rev-vdW-DF2": 1.22, "r²SCAN+rVV10 with spin–orbit coupling": 1.56, "G₀W₀ from r²SCAN, on HSE06's structure": 3.04}, "valence_band_from_the_vacuum_eV": {"HSE06": -7.06, "screened hybrid": -7.5, "r²SCAN+rVV10": -6.71, "rev-vdW-DF2": -6.52, "r²SCAN+rVV10 with spin–orbit coupling": -6.64}, "static_screening_length_in_r²SCAN+rVV10_Å": 101.8, "carriers_trapped_by_the_perfect_sheet": {"about": "In the same cells and methods, the sheet with no defect was searched for a pair of holes or of electrons that traps itself, from joined atoms and broken bonds, and in HSE06 for a single carrier, from a few distortions. A positive depth means that they are lower trapped than in the band, and a negative one that the state is metastable. No barrier to trapping was calculated, and none of this was checked against a measurement.", "states": [{"carriers": "two holes", "structure_in_HSE06": "Of the host's atoms, these have drawn together: S–S from 3.65 to 2.09 Å. Of the host's atoms, these have drawn apart: Hf–S from 2.55 to 3.66 Å (×2). The sheet bends by 0.2 Å across the cell.", "transition": "(+2/0)", "above_the_valence_band_eV": {"HSE06": -0.27, "screened hybrid": 0.06, "r²SCAN+rVV10": -0.7}}]}, "formation_energy_eV_per_formula_unit": {"HSE06": -5.32, "r²SCAN+rVV10": -5.21, "rev-vdW-DF2": -4.72}}, "formation_energy_when_neutral_eV": {"caution": "Some of these results are doubtful; see the notes after them.", "from graphite, H₂ gas and α-S": {"HSE06": 4.14, "r²SCAN+rVV10": 3.94, "rev-vdW-DF2": 3.63}, "on the two limits": "They are lower bounds, since a guest's own compounds with the host's elements may form first, which can raise them by several eV.", "Hf-rich, with C from graphite and H from H₂ gas": {"HSE06": 1.49, "r²SCAN+rVV10": 1.33, "rev-vdW-DF2": 1.27}, "S-rich, with C from graphite and H from H₂ gas": {"HSE06": 4.14, "r²SCAN+rVV10": 3.94, "rev-vdW-DF2": 3.63}, "notes_on_the_results": {"caution": ["The defect overlaps its images, so this value depends on the cell's size. In r²SCAN+rVV10 it moves by +0.13 eV from Γ to the zone's boundary. In rev-vdW-DF2 a carrier spreads over the cell, unlike in HSE06."]}}, "charge_with_the_Fermi_level_at_mid_gap": {"HSE06": "-1", "screened hybrid": "-1", "r²SCAN+rVV10": "-1", "rev-vdW-DF2": "-1"}, "charges_stable_within_the_gap": {"HSE06": [1, -1], "screened hybrid": [1, -1]}, "charge_transition_levels": [{"transition": "(+2/+1)", "caution": "Some of these results are doubtful; see the notes after them.", "from_the_vacuum_eV": {"HSE06": -7.67, "screened hybrid": -7.66, "r²SCAN+rVV10": -7.55, "r²SCAN+rVV10 with spin–orbit coupling": -7.55}, "above_the_valence_band_eV": {"HSE06": -0.62, "screened hybrid": -0.16, "r²SCAN+rVV10": -0.85, "r²SCAN+rVV10 with spin–orbit coupling": -0.91}, "below_the_conduction_band_eV": {"HSE06": 2.8, "screened hybrid": 3.22, "r²SCAN+rVV10": 2.47, "r²SCAN+rVV10 with spin–orbit coupling": 2.47}, "notes_on_the_results": {"caution": ["In HSE06 and the screened hybrid the perfect sheet's own level for trapped holes is deeper than this one or within 0.2 eV of it, so in this step the defect holds them little better, if at all. At the charge +2 the carrier is lower when spread over the cell in HSE06, where a higher state that holds it is counted."]}}, {"transition": "(+1/0)", "caution": "Some of these results are doubtful; see the notes after them.", "from_the_vacuum_eV": {"HSE06": -5.83, "screened hybrid": -6.02, "r²SCAN+rVV10": -6.15, "rev-vdW-DF2": -6.28, "r²SCAN+rVV10 with spin–orbit coupling": -6.15}, "above_the_valence_band_eV": {"HSE06": 1.23, "screened hybrid": 1.47, "r²SCAN+rVV10": 0.56, "rev-vdW-DF2": 0.24, "r²SCAN+rVV10 with spin–orbit coupling": 0.49}, "below_the_conduction_band_eV": {"HSE06": 0.95, "screened hybrid": 1.58, "r²SCAN+rVV10": 1.06, "rev-vdW-DF2": 0.98, "r²SCAN+rVV10 with spin–orbit coupling": 1.08}, "notes_on_the_results": {"caution": ["In rev-vdW-DF2 a carrier spreads over the cell, unlike in HSE06. In HSE06 the charge 0 is never the lowest (negative U)."]}}, {"transition": "(0/-1)", "caution": "Some of these results are doubtful; see the notes after them.", "from_the_vacuum_eV": {"HSE06": -6.55, "screened hybrid": -6.55, "r²SCAN+rVV10": -6.42, "rev-vdW-DF2": -6.27, "r²SCAN+rVV10 with spin–orbit coupling": -6.41}, "above_the_valence_band_eV": {"HSE06": 0.5, "screened hybrid": 0.94, "r²SCAN+rVV10": 0.29, "rev-vdW-DF2": 0.25, "r²SCAN+rVV10 with spin–orbit coupling": 0.24}, "below_the_conduction_band_eV": {"HSE06": 1.68, "screened hybrid": 2.11, "r²SCAN+rVV10": 1.34, "rev-vdW-DF2": 0.97, "r²SCAN+rVV10 with spin–orbit coupling": 1.33}, "notes_on_the_results": {"caution": ["The defect overlaps its images, so this value depends on the cell's size. In r²SCAN+rVV10 it moves by -0.12 eV from Γ to the zone's boundary. In rev-vdW-DF2 a carrier spreads over the cell, unlike in HSE06. In HSE06 the charge 0 is never the lowest (negative U)."]}}, {"transition": "(+1/-1)", "from_the_vacuum_eV": {"HSE06": -6.19, "screened hybrid": -6.29, "r²SCAN+rVV10": -6.28, "rev-vdW-DF2": -6.27, "r²SCAN+rVV10 with spin–orbit coupling": -6.28}, "above_the_valence_band_eV": {"HSE06": 0.87, "screened hybrid": 1.21, "r²SCAN+rVV10": 0.42, "rev-vdW-DF2": 0.24, "r²SCAN+rVV10 with spin–orbit coupling": 0.36}, "below_the_conduction_band_eV": {"HSE06": 1.32, "screened hybrid": 1.85, "r²SCAN+rVV10": 1.2, "rev-vdW-DF2": 0.98, "r²SCAN+rVV10 with spin–orbit coupling": 1.2}}], "agreement_of_the_methods": "HSE06, r²SCAN+rVV10 and rev-vdW-DF2 agree on the sign of the formation energy from the elements, and span 0.51 eV, or 12% of the largest. HSE06, screened hybrid, r²SCAN+rVV10 and rev-vdW-DF2 agree on its charge at mid-gap. From the vacuum, the 3 functionals' (+2/+1) levels span 0.12 eV, or 5% of HSE06's gap. From the vacuum, the 4 functionals' (+1/0) levels span 0.45 eV, or 21% of HSE06's gap. From the vacuum, the 4 functionals' (0/-1) levels span 0.28 eV, or 13% of HSE06's gap. From the vacuum, the 4 functionals' (+1/-1) levels span 0.10 eV, or 5% of HSE06's gap.", "states": [{"charge": 2, "method": "HSE06", "net_spin_μB": 1, "structure": "One C lies 1.21 Å inwards and 0.50 Å sideways from a site of S, with 1 H at 1.11 Å, 1 S at 1.81 Å and 3 Hf at 2.27, 2.40 and 2.60 Å. One H lies 0.26 Å inwards and 0.95 Å sideways from a site of S, with 1 C at 1.11 Å and 1 Hf at 2.28 Å. The sheet bends by 0.1 Å across the cell.", "largest_moments_μB": ["C 0.38", "S 0.17", "S 0.12"], "Bader_charges_e": ["C -0.87", "H +0.06"], "one_electron_levels_in_the_gap_eV": {"HSE06": ["0.84: down, empty, 46% on S, 31% on C, 17% on Hf, 6% on H"], "r²SCAN+rVV10 with spin–orbit coupling": ["0.05: empty"]}, "charge_correction_eV": 1.9, "nearest_atoms": ["C -0.26 -0.10 0.14", "H 0.26 0.10 1.10", "S 0.83 -0.69 -1.19", "Hf -0.98 -2.24 -0.17", "Hf 1.41 1.59 -0.20", "Hf -2.50 1.12 -0.35", "S 2.91 0.30 1.38", "S -0.59 2.35 -1.57", "S 0.96 -2.94 1.35", "S -2.64 -1.05 -1.69", "S 1.17 3.39 1.38", "S -2.43 3.13 1.24", "S -4.19 0.12 1.23", "Hf 3.00 -1.96 0.17", "S -2.64 -3.05 1.36"]}, {"charge": 1, "method": "HSE06", "net_spin_μB": 0, "structure": "One C lies 1.11 Å inwards and 0.46 Å sideways from a site of S, with 1 H at 1.10 Å, 1 S at 1.90 Å and 3 Hf at 2.27 (×2) and 2.39 Å. One H lies 0.15 Å inwards and 0.97 Å sideways from a site of S, with 1 C at 1.10 Å. The sheet bends by 0.1 Å across the cell.", "Bader_charges_e": ["C -1.12", "H +0.06"], "one_electron_levels_in_the_gap_eV": {"HSE06": [], "r²SCAN+rVV10 with spin–orbit coupling": []}, "charge_correction_eV": 0.48, "nearest_atoms": ["C -0.22 0.13 0.28", "H 0.22 -0.13 1.26", "S 0.89 -0.52 -1.10", "Hf -0.87 -2.02 -0.07", "Hf 1.31 1.76 -0.08", "Hf -2.24 1.29 -0.28", "S 2.97 0.49 1.44", "S 1.06 -2.82 1.45", "S -2.54 -0.87 -1.62", "S -0.52 2.62 -1.63", "Hf 3.01 -1.74 0.20", "S -4.09 0.35 1.26", "S -2.35 3.37 1.26", "S -2.56 -2.87 1.43", "S 1.20 3.65 1.42"], "next_states_found": [{"higher_by_eV": {"HSE06": 1.02}, "net_spin_μB": 2, "structure": "One C lies 0.32 Å inwards from a site of S, with 1 H at 1.09 Å and 3 Hf at 2.48 Å. One H lies 0.78 Å outwards from a site of S, with 1 C at 1.09 Å. The sheet bends by 0.2 Å across the cell."}]}, {"charge": 0, "method": "HSE06", "net_spin_μB": 1, "structure": "One C lies 0.46 Å inwards from a site of S, with 1 H at 1.10 Å and 3 Hf at 2.23 and 2.30 (×2) Å. One H lies 0.58 Å outwards and 0.37 Å sideways from a site of S, with 1 C at 1.10 Å.", "largest_moments_μB": ["C 0.48", "S 0.11", "Hf 0.08"], "Bader_charges_e": ["C -1.26", "H +0.09"], "one_electron_levels_in_the_gap_eV": {"HSE06": ["1.01: down, empty, 38% on C, 33% on S, 23% on Hf, 6% on H"], "r²SCAN+rVV10 with spin–orbit coupling": ["0.04: filled", "0.17: empty"]}, "nearest_atoms": ["C -0.14 0.09 0.89", "H 0.14 -0.09 1.94", "Hf -1.87 1.08 -0.10", "Hf 1.60 1.18 -0.12", "Hf -0.22 -1.98 -0.12", "S 1.66 -0.96 -1.51", "S -0.16 2.26 -1.59", "S -2.04 -0.99 -1.59", "S 1.59 -3.01 1.37", "S 3.41 0.13 1.37", "S -1.95 3.19 1.35", "S -3.74 0.09 1.36", "S -1.99 -3.03 1.36", "S 1.63 3.25 1.36"], "next_states_found": [{"higher_by_eV": {"HSE06": 0.7}, "net_spin_μB": 1, "structure": "One C lies 1.10 Å inwards and 0.46 Å sideways from a site of S, with 1 H at 1.10 Å, 1 S at 1.90 Å and 3 Hf at 2.27 (×2) and 2.39 Å. One H lies 0.15 Å inwards and 0.98 Å sideways from a site of S, with 1 C at 1.10 Å."}]}, {"charge": -1, "method": "HSE06", "net_spin_μB": 0, "structure": "One C lies 0.47 Å inwards from a site of S, with 1 H at 1.10 Å and 3 Hf at 2.16 Å. One H lies 0.63 Å outwards from a site of S, with 1 C at 1.10 Å.", "Bader_charges_e": ["C -1.56", "H +0.07"], "one_electron_levels_in_the_gap_eV": {"HSE06": [], "r²SCAN+rVV10 with spin–orbit coupling": []}, "charge_correction_eV": 0.46, "nearest_atoms": ["C 0.00 -0.01 0.93", "H 0.00 0.01 2.03", "Hf 0.00 -1.96 0.01", "Hf 1.69 0.97 0.01", "Hf -1.70 0.97 0.01", "S 0.00 2.14 -1.52", "S -1.86 -1.08 -1.52", "S 1.85 -1.08 -1.52", "S 1.81 -3.15 1.40", "S -1.81 3.14 1.41", "S 3.63 -0.01 1.40", "S -1.82 -3.15 1.40", "S -3.63 -0.01 1.41", "S 1.81 3.14 1.40"]}], "lowest_neutral_shapes_of_the_search": [{"method": "r²SCAN+rVV10, roughly, in the small cell", "above_the_lowest_eV": 0.0, "net_spin_μB": 1, "structure": "One C lies 0.46 Å inwards from a site of S, with 1 H at 1.10 Å and 3 Hf at 2.21 and 2.28 (×2) Å. One H lies 0.58 Å outwards and 0.35 Å sideways from a site of S, with 1 C at 1.10 Å."}, {"method": "r²SCAN+rVV10, roughly, in the small cell", "above_the_lowest_eV": 1.07, "net_spin_μB": 1, "structure": "One C lies 1.11 Å inwards and 0.46 Å sideways from a site of S, with 1 H at 1.11 Å, 1 S at 1.91 Å and 3 Hf at 2.25 (×2) and 2.37 Å. One H lies 0.15 Å inwards and 1.00 Å sideways from a site of S, with 1 C at 1.11 Å."}, {"method": "r²SCAN+rVV10, roughly, in the small cell", "above_the_lowest_eV": 1.55, "net_spin_μB": 1, "structure": "One C lies 0.69 Å inwards and 0.05 Å sideways from a site of S, with 1 H at 1.16 Å and 3 Hf at 2.22 Å. One H lies 1.85 Å inwards from a site of S, with 1 C at 1.16 Å and 3 Hf at 2.03 and 2.16 (×2) Å."}], "run_times": ["r²SCAN+rVV10 single point in our DFT code (36 atoms): 14 s on 4 vCPUs (AMD EPYC).", "r²SCAN+rVV10 rough relaxations of the search, up to eight in turn, in our DFT code, 14 runs (37 atoms): 85 to 1,830 s each on 4 vCPUs (AMD EPYC, Intel Xeon).", "relaxations with a learned potential, and not DFT (37 atoms): 14 s on one shared H100.", "relaxations with the learned potential PET-MAD, and not DFT (37 atoms): 138 s on 16 vCPUs (AMD EPYC).", "r²SCAN+rVV10 single point in our DFT code, 6 runs (108 to 109 atoms): 45 to 372 s each on 16 vCPUs (AMD EPYC, Intel Xeon).", "r²SCAN+rVV10 relaxation in our DFT code, 8 runs (109 atoms): 200 to 689 s each on 16 vCPUs (AMD EPYC, Intel Xeon).", "HSE06 single point in our DFT code (108 atoms): 14 s on one H200.", "HSE06 relaxation in our DFT code (109 atoms): 2,514 s on 16 vCPUs (Intel Xeon).", "HSE06 relaxation in our DFT code, 7 runs (109 atoms): 15 to 33 s each on one H200.", "HSE06 relaxation in our DFT code, 2 runs (109 atoms): 25 to 33 s each on one H100.", "HSE06 search for a lower electronic state in our DFT code, 2 runs (109 atoms): 52 to 74 s each on one H100.", "r²SCAN+rVV10 search for a lower electronic state in our DFT code, 4 runs (109 atoms): 274 to 566 s each on 16 vCPUs (AMD EPYC, Intel Xeon).", "screened hybrid single point in our DFT code (108 atoms): 819 s on 16 vCPUs (AMD EPYC).", "screened hybrid single point with a search for a lower electronic state in our DFT code, 2 runs (109 atoms): 70 to 173 s each on one H100.", "rev-vdW-DF2 single point in our DFT code (108 atoms): 36 s on 16 vCPUs (AMD EPYC).", "rev-vdW-DF2 relaxation with a search for a lower electronic state in our DFT code, 4 runs (109 atoms): 84 to 474 s each on 16 vCPUs (AMD EPYC, Intel Xeon).", "r²SCAN+rVV10 spin–orbit single point in our DFT code (108 atoms): 107 s on 32 vCPUs (AMD EPYC).", "r²SCAN+rVV10 spin–orbit single point with a search for a lower electronic state in our DFT code (109 atoms): 53 s on one H100.", "r²SCAN+rVV10 spin–orbit single point with a search for a lower electronic state in our DFT code, 2 runs (109 atoms): 417 to 600 s each on 32 vCPUs (Intel Xeon).", "HSE06 search for a lower electronic state in our DFT code, in which at least one calculation stopped for want of memory (109 atoms): 1,608 s on 16 vCPUs (Intel Xeon).", "HSE06 search for a lower electronic state in our DFT code, 2 runs (109 atoms): 55 to 62 s each on one H200.", "screened hybrid single point with a search for a lower electronic state in our DFT code (109 atoms): 169 s on one H200.", "r²SCAN+rVV10 spin–orbit single point with a search for a lower electronic state in our DFT code (109 atoms): 39 s on one H200.", "screened hybrid single point with a search for a lower electronic state in our DFT code (109 atoms): 6,529 s on 16 vCPUs (Intel Xeon)."]}